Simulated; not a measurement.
{"formula": "CaMg(AsO4)F", "space_group": "C2/c", "property": "point defect", "of": {"defect": "Mo on As's site"}, "method": {"name": "HSE06 supercell at one k-point, with the atoms held where r²SCAN left them after a search in PBEsol, and corrected for its size, with a higher spin's energy counted from its closed shell's by a second code", "program": "VASP 6.6.1, with our DFT code for the band gap and the permittivities, our DFT code for the energy of a higher spin against its closed shell, and pydefect 0.10.1 for the correction", "known_error": "Twenty donors' levels were 0.13 eV from measured ones on average, but the eight deeper than 0.1 eV were 0.3 off and the worst 1.2. None of those checks against measurement had a state whose energy was counted from its closed shell's by a second code, as one is here."}, "notes": ["Charges from +1 to −1 were calculated, in a supercell of 80 atoms whose images lie 10.0 Å apart. There, at one mean-value k-point, away from Γ, VASP relaxed eight defect structures with PBEsol, and then, with r²SCAN, the best at each charge that the defect held. A relaxation stops, often at its first step in the second functional, once it is predicted to gain under 4 meV more in the first or 8 meV in the second, and that gain is counted. One that runs out of steps may have up to 50 meV left. The size correction (after Kumagai and Oba) uses a static permittivity of 7.9 to 15.1 by axis.", "Where Mo has a partly filled d or f shell, its levels are less sure, since its structures and spins are r²SCAN's, and a hybrid too can misplace such a shell.", "The remaining notes are on the crystal's structure and ground state.", "The gap in r²SCAN is typically 20 to 30% too narrow, by our tests."], "caution": "Some of these results are doubtful; see the notes after them.", "structure": {"cell": {"a": 6.698, "b": 8.944, "c": 7.066, "beta": 113.42}, "sites": [["Ca", "4e", 0, 0.3322, 0.25], ["Mg", "4a", 0, 0, 0], ["As", "4e", 0, 0.6787, 0.25], ["O", "8f", 0.1133, 0.2151, 0.6203], ["O", "8f", 0.179, 0.438, 0.9231], ["F", "4e", 0, 0.0818, 0.25]], "relaxed_in": "r²SCAN", "starting_structure": "a measured one from the Crystallography Open Database"}, "values": {"host_band_gap_eV": 6.32, "stable_charges": [1, 0, -1], "transition_levels": [{"charges": "+1/0", "above_valence_band_eV": 4.4, "below_conduction_band_eV": 1.92}, {"charges": "0/-1", "above_valence_band_eV": 5.46, "below_conduction_band_eV": 0.86}]}, "ground_state": {"method": "r²SCAN", "program": "our DFT code", "energy_above_hull_meV_per_atom": 0, "magnetic_order": "none"}, "notes_on_the_results": {"notes": ["VASP then ran HSE06 on three of the defect's structures and on the perfect cell, with the atoms held. Those are the states that were stable in r²SCAN or might become so, and the hybrid hasn't tested any other charge. The valence-band top is the perfect cell's highest level, moved by r²SCAN's step from its k-point to the true top, and the gap of 6.3 eV is HSE06's by our DFT code.", "As the Fermi level rises through the gap, the defect's charge goes from +1 to 0, then −1. (+1/0) lies 4.40 eV above the valence-band top and 1.92 eV below the conduction-band bottom. (0/−1) lies 5.46 eV above the valence-band top and 0.86 eV below the conduction-band bottom.", "At a charge of +1, it has 4 O at 1.78 Å, where As had 4 O at 1.69 Å. At a charge of 0, with one unpaired electron and 84% of the atoms' spin on one Mo, it has 4 O at 1.83 Å, where As had 4 O at 1.69 Å. At a charge of −1, with two unpaired electrons and 75% of the atoms' spin on one Mo, it has 4 O at 1.88 to 1.92 Å, where As had 4 O at 1.69 Å.", "Where a closed shell's last filled and first empty orbitals lay close in energy and were at least partly localised, our DFT code relaxed it in r²SCAN both without spin and as a triplet. For the charge of −1, where they lay 0.87 eV apart, the triplet was then relaxed in VASP too, and there it lies 0.39 eV lower than the closed shell, and so takes its place. Our DFT code then ran HSE06 on both spins, each held at its own structure in r²SCAN. The higher spin's energy is VASP's for the closed shell plus our DFT code's difference, and its atoms' spins are our DFT code's, by Hirshfeld's partition. In HSE06 the triplet at −1 is 0.50 eV lower than the closed shell, and takes its place. No state with opposed spins and no net moment was sought.", "At a charge of +1, HSE06 leaves a force of 1.1 eV/Å, net of any in the perfect cell, on an atom, so that state might gain up to some tenths of an eV by relaxing.", "Each charge's spin was chosen in PBEsol, unless a triplet was run as above, and at a k-point that splits degenerate levels, so a higher one may be the true one. Only the nearest neighbours are listed, so longer bonds may be left out.", "In the study in r²SCAN, the last electron at a charge of −1 is bound hardly more deeply, if at all, than one that traps itself in the perfect crystal, which gains 0.97 eV with its self-interaction avoided. So it may belong or pass to the host, and that charge may not be stable. HSE06 often makes so wide a gap too narrow, by a few tenths of an eV or, in the widest, by over 2 eV, so levels may lie further from one edge or both than is given, and one just inside the true gap may be missed."]}, "run_times": {"this_property": ["Our DFT code, r²SCAN single point (16 atoms, 48 k-points): 9 s on 4 vCPUs (AMD EPYC).", "Our DFT code, HSE06 single point (16 atoms, 30 k-points): 32 s on 16 vCPUs (AMD EPYC).", "Our DFT code, r²SCAN single point with band energies (16 atoms, 120 k-points, bands at 4 k-points): 16 s on 4 vCPUs (AMD EPYC).", "Our DFT code, r²SCAN DFPT Γ-point phonons, permittivity and Born charges with their ground state (16 atoms, 48 k-points, further k-points of its own for the field's response): 23 s on 16 vCPUs (AMD EPYC).", "pydefect, finite-size charge corrections, 12 runs: 2 to 4 s each on 4 vCPUs, summing to 31 s.", "Our DFT code, r²SCAN relaxation of a supercell's atoms, to compare its spins, 2 runs (80 atoms, 1 k-point): 1.7 min (3 steps) and 6.1 min (spin-polarised, 6 steps) on 4 vCPUs (Intel Xeon).", "Our DFT code, HSE06 single point of a supercell, to compare its spins, 2 runs (80 atoms, 1 k-point): 5.6 min and 12 min (spin-polarised) on 4 vCPUs (Intel Xeon).", "Its runs, timed or not, include those on the perfect crystal, and the semilocal search for the defect's structures."]}}